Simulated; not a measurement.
{"material": "Li(110) on Nb₂C(01−12) (anti-CdI₂ structure)", "family": "metal films on conducting carbides and nitrides", "design": {"metal": "Li(110)", "substrate": "Nb2C(01-12)"}, "interface": "Li(110) on Nb₂C(01−12) (anti-CdI₂ structure)", "metal_structure": "bcc", "model": "A clean film on a clean face, at 0 K. It is strained to a common cell with at least six of its atoms to a layer, and never to a smaller one or a multiple of that, even where the two lattices match, so it usually meets the face at many different sites. The work of adhesion is the work to part them, or twice the metal's surface energy if that is less. The contact angle follows from it by the Young–Dupré equation.", "method": "r²SCAN+rVV10 with PAW at 450 eV, in the DFT code. The learned potential PET-MAD searched for the face's reconstruction and the film's placing, and DFT relaxed the lowest that it found, with the ceramic's lower half held and the film's outer layers rigid. There is no dipole correction. Each material's crystal and surface energy, and an insulator's band edges, were calculated once beforehand, and aren't among this design's timed runs.", "check_against_measurements": {"summary": "The work of adhesion was compared with published wetting, mostly read at second hand (Samsonov 1980, Xiao 1996, Nicholas 1998, Frage 2002, and others). Nearly all is of liquid drops, whose works were divided by 0.78, the median ratio of the liquids' measured tensions to the calculated surface energies. Only six pairs on these crystals were scored, too few for a verdict. Changes between Ag, Cu, Co and Ni on TiN were 0.89 J/m² off, against 1.68 for predicting none. The one change of substrate was 2.7 J/m² off, against a single doubtful angle for Co on ZrN, so the least change is supported only for a change of metal. On TiN and TiC, Ag, Cu, Co and Sn came out 0.5 to 1.2 J/m² too high. Pairs that reacted in the laboratory or were disputed were left out, though some are allowed here, such as Co on TiC. The angle was not scored, and the height is unchecked. Those six are all on the rock salt structure. Two that were found later, Cu on Mo₂C and Ag on Ti₂SnC, were missed by 0.1 and 0.2 J/m². The second was calculated to wet fully, so its value is just twice silver's surface energy. The other structures are unchecked, as are films of Sb, Bi and compounds.", "properties": {"work of adhesion": {"bar": "missed, with an error in a change of 1.30 J/m² where at most 0.45 was allowed, on 4 independent changes where 8 were needed", "least_change_taken_as_resolved": "1.5 J/m²"}}}, "caution": "Some of these results are doubtful; see the notes after them.", "work_of_adhesion_J_per_m2": 1.1, "work_to_part_J_per_m2": 2.1, "work_to_part_before_sides_relax_J_per_m2": 2.62, "work_to_part_by_PET_MAD_J_per_m2": 1.79, "given_back_as_sides_relax_J_per_m2": {"film": 0.49, "ceramic": 0.03}, "contact_angle_degrees": 0, "metal_surface_energy_J_per_m2": 0.55, "ceramic_surface_energy_mean_of_both_faces_J_per_m2": 2.98, "first_layer_above_highest_ceramic_atom_angstrom": 1.63, "first_layer_to_nearest_ceramic_atom": {"Li–Nb": {"least_angstrom": 2.79, "mean_angstrom": 2.91, "film_atoms": 11, "film_atoms_near_the_least": 11, "near_means_within_angstrom": 0.35}, "Li–C": {"least_angstrom": 2.07, "mean_angstrom": 3.05, "film_atoms": 11, "film_atoms_near_the_least": 4, "near_means_within_angstrom": 0.35}}, "in_the_top_angstrom_of_a_cell_of_the_bare_face": "2 Nb and 1 C", "area_angstrom2": 92.0, "film_principal_strains": [0.0146, -0.0345], "angle_as_laid_between_film_shortest_in_plane_bond_and_face_shortest_repeat_degrees": 41.4, "k_mesh": [4, 2, 1], "crystals": ["Nb₂C is indexed in P-3m1, with a = 3.127 Å, c = 4.972 Å, as DFT relaxed it. It started from the Materials Project's entry mp-2318, which PET-MAD relaxed first."], "structure_relaxed_by_PET_MAD": {"cell_angstrom": [[-0.0, 7.352, 0.0], [-12.508, 0.0, 0.0], [0.0, 0.0, 27.842]], "elements": ["Nb", "Nb", "Nb", "Nb", "C", "C", "C", "C", "Nb", "Nb", "Nb", "Nb", "Nb", "Nb", "Nb", "Nb", "C", "C", "C", "C", "Nb", "Nb", "Nb", "Nb", "Nb", "Nb", "Nb", "Nb", "C", "C", "C", "C", "Nb", "Nb", "Nb", "Nb", "Nb", "Nb", "Nb", "Nb", "C", "C", "C", "C", "Nb", "Nb", "Nb", "Nb", "Nb", "Nb", "Nb", "Nb", "C", "C", "C", "C", "Nb", "Nb", "Nb", "Nb", "Li", "Li", "Li", "Li", "Li", "Li", "Li", "Li", "Li", "Li", "Li", "Li", "Li", "Li", "Li", "Li", "Li", "Li", "Li", "Li", "Li", "Li", "Li", "Li", "Li", "Li", "Li", "Li", "Li", "Li", "Li", "Li", "Li", "Li", "Li", "Li", "Li", "Li", "Li", "Li", "Li", "Li", "Li", "Li"], "positions_angstrom": [[-7.816, 5.429, 5.5], [-4.689, 5.429, 5.5], [-1.562, 5.429, 5.5], [-10.943, 5.429, 5.5], [-9.379, 3.944, 5.636], [-6.252, 3.944, 5.636], [-3.125, 3.944, 5.636], [-12.506, 3.944, 5.636], [-7.815, 2.507, 6.082], [-4.688, 2.507, 6.082], [-1.561, 2.507, 6.082], [-10.942, 2.507, 6.082], [-9.38, 0.142, 7.195], [-6.253, 0.142, 7.195], [-3.126, 0.142, 7.195], [-12.507, 0.142, 7.195], [-7.817, 5.982, 7.532], [-4.69, 5.982, 7.532], [-1.563, 5.982, 7.532], [-10.944, 5.982, 7.532], [-9.38, 4.488, 7.851], [-6.254, 4.488, 7.851], [-3.127, 4.488, 7.851], [-12.507, 4.488, 7.851], [-7.817, 2.136, 9.018], [-4.69, 2.136, 9.018], [-1.563, 2.136, 9.018], [-10.944, 2.136, 9.018], [-9.381, 0.628, 9.327], [-6.254, 0.628, 9.327], [-3.127, 0.628, 9.327], [-0.0, 0.628, 9.327], [-7.816, 6.478, 9.65], [-4.689, 6.479, 9.646], [-1.563, 6.481, 9.64], [-10.943, 6.48, 9.645], [-9.375, 4.096, 10.81], [-6.261, 4.091, 10.811], [-3.134, 4.095, 10.798], [-12.504, 4.098, 10.795], [-7.819, 2.613, 11.19], [-4.694, 2.612, 11.175], [-1.565, 2.613, 11.166], [-10.942, 2.614, 11.168], [-9.374, 1.109, 11.501], [-6.258, 1.109, 11.501], [-3.133, 1.108, 11.5], [-12.503, 1.111, 11.491], [-7.815, 6.091, 12.587], [-4.694, 6.087, 12.561], [-1.566, 6.094, 12.545], [-10.945, 6.098, 12.564], [-9.378, 4.685, 12.987], [-6.262, 4.672, 12.986], [-3.129, 4.686, 12.985], [-12.505, 4.694, 12.981], [-7.826, 3.21, 13.267], [-4.689, 3.219, 13.24], [-1.554, 3.225, 13.219], [-10.944, 3.224, 13.23], [-2.76, 0.729, 14.391], [-3.076, 2.927, 15.757], [-5.258, 0.709, 14.414], [-3.199, 5.44, 14.982], [-6.258, 5.199, 15.039], [-10.143, 0.737, 14.432], [-7.671, 8.004, 14.566], [-9.396, 5.28, 15.031], [-12.265, 2.842, 15.776], [-12.746, 8.079, 14.35], [-0.056, 5.37, 15.003], [0.493, 0.508, 17.343], [-1.208, 3.262, 17.76], [-3.205, 0.973, 17.519], [-1.746, 5.978, 17.376], [-4.399, 4.431, 17.605], [-6.22, 2.53, 16.304], [-5.712, 7.02, 17.291], [-7.722, 4.685, 17.555], [-9.427, 2.71, 16.276], [-8.802, 7.376, 17.343], [-11.047, 5.029, 17.518], [-1.486, 0.963, 19.886], [-2.623, 3.636, 19.886], [-4.897, 1.631, 19.886], [-3.76, 6.31, 19.886], [-6.034, 4.305, 19.886], [-8.308, 2.3, 19.886], [-7.171, 6.978, 19.886], [-9.445, 4.973, 19.886], [-11.719, 2.968, 19.886], [-10.582, 7.646, 19.886], [-0.348, 5.641, 19.886], [0.22, 0.629, 22.342], [-0.917, 3.302, 22.342], [-3.191, 1.297, 22.342], [-2.054, 5.976, 22.342], [-4.328, 3.97, 22.342], [-6.602, 1.965, 22.342], [-5.465, 6.644, 22.342], [-7.739, 4.639, 22.342], [-10.014, 2.634, 22.342], [-8.876, 7.312, 22.342], [-11.151, 5.307, 22.342]]}, "structure_relaxed_by_DFT": {"cell_angstrom": [[-0.0, 7.352, 0.0], [-12.508, 0.0, 0.0], [0.0, 0.0, 27.842]], "elements": ["Nb", "Nb", "Nb", "Nb", "C", "C", "C", "C", "Nb", "Nb", "Nb", "Nb", "Nb", "Nb", "Nb", "Nb", "C", "C", "C", "C", "Nb", "Nb", "Nb", "Nb", "Nb", "Nb", "Nb", "Nb", "C", "C", "C", "C", "Nb", "Nb", "Nb", "Nb", "Nb", "Nb", "Nb", "Nb", "C", "C", "C", "C", "Nb", "Nb", "Nb", "Nb", "Nb", "Nb", "Nb", "Nb", "C", "C", "C", "C", "Nb", "Nb", "Nb", "Nb", "Li", "Li", "Li", "Li", "Li", "Li", "Li", "Li", "Li", "Li", "Li", "Li", "Li", "Li", "Li", "Li", "Li", "Li", "Li", "Li", "Li", "Li", "Li", "Li", "Li", "Li", "Li", "Li", "Li", "Li", "Li", "Li", "Li", "Li", "Li", "Li", "Li", "Li", "Li", "Li", "Li", "Li", "Li", "Li"], "positions_angstrom": [[-7.816, 5.429, 5.5], [-4.689, 5.429, 5.5], [-1.562, 5.429, 5.5], [-10.943, 5.429, 5.5], [-9.379, 3.944, 5.636], [-6.252, 3.944, 5.636], [-3.125, 3.944, 5.636], [-12.506, 3.944, 5.636], [-7.815, 2.507, 6.082], [-4.688, 2.507, 6.082], [-1.561, 2.507, 6.082], [-10.942, 2.507, 6.082], [-9.38, 0.142, 7.195], [-6.253, 0.142, 7.195], [-3.126, 0.142, 7.195], [-12.507, 0.142, 7.195], [-7.817, 5.982, 7.532], [-4.69, 5.982, 7.532], [-1.563, 5.982, 7.532], [-10.944, 5.982, 7.532], [-9.38, 4.488, 7.851], [-6.254, 4.488, 7.851], [-3.127, 4.488, 7.851], [-12.507, 4.488, 7.851], [-7.817, 2.136, 9.018], [-4.69, 2.136, 9.018], [-1.563, 2.136, 9.018], [-10.944, 2.136, 9.018], [-9.381, 0.628, 9.327], [-6.254, 0.628, 9.327], [-3.127, 0.628, 9.327], [0.0, 0.628, 9.327], [-7.816, 6.478, 9.642], [-4.691, 6.478, 9.638], [-1.564, 6.478, 9.637], [-10.943, 6.478, 9.637], [-9.376, 4.118, 10.794], [-6.254, 4.114, 10.794], [-3.125, 4.111, 10.79], [-12.507, 4.113, 10.788], [-7.815, 2.637, 11.152], [-4.692, 2.635, 11.145], [-1.562, 2.63, 11.136], [-10.938, 2.633, 11.137], [-9.371, 1.13, 11.483], [-6.257, 1.131, 11.488], [-3.131, 1.129, 11.481], [-12.5, 1.127, 11.477], [-7.813, 6.12, 12.546], [-4.688, 6.108, 12.517], [-1.564, 6.108, 12.516], [-10.944, 6.115, 12.526], [-9.37, 4.7, 12.987], [-6.259, 4.692, 12.982], [-3.128, 4.689, 13.001], [-12.497, 4.694, 12.989], [-7.819, 3.234, 13.22], [-4.697, 3.238, 13.204], [-1.55, 3.238, 13.189], [-10.924, 3.238, 13.191], [-2.742, 0.732, 14.366], [-3.061, 2.974, 15.725], [-5.246, 0.726, 14.411], [-3.205, 5.459, 14.935], [-6.242, 5.22, 14.984], [-10.135, 0.736, 14.404], [-7.672, 8.055, 14.554], [-9.378, 5.298, 14.981], [-12.331, 2.846, 15.709], [-12.709, 8.056, 14.317], [-0.029, 5.372, 14.947], [0.484, 0.53, 17.306], [-1.179, 3.231, 17.778], [-3.191, 0.967, 17.461], [-1.724, 5.951, 17.292], [-4.37, 4.464, 17.606], [-6.213, 2.559, 16.331], [-5.744, 7.021, 17.246], [-7.722, 4.725, 17.545], [-9.472, 2.723, 16.294], [-8.882, 7.375, 17.317], [-11.059, 5.034, 17.493], [-1.492, 0.967, 19.892], [-2.63, 3.64, 19.892], [-4.904, 1.635, 19.892], [-3.767, 6.314, 19.892], [-6.041, 4.309, 19.892], [-8.315, 2.304, 19.892], [-7.178, 6.982, 19.892], [-9.452, 4.977, 19.892], [-11.726, 2.972, 19.892], [-10.589, 7.651, 19.892], [-0.355, 5.646, 19.892], [0.213, 0.633, 22.348], [-0.924, 3.306, 22.348], [-3.198, 1.301, 22.348], [-2.061, 5.98, 22.348], [-4.335, 3.975, 22.348], [-6.609, 1.97, 22.348], [-5.472, 6.648, 22.348], [-7.746, 4.643, 22.348], [-10.02, 2.638, 22.348], [-8.883, 7.316, 22.348], [-11.158, 5.311, 22.348]]}, "work_of_adhesion_is_capped": "The calculated work to part is larger than the metal's own work of cohesion, so the work of adhesion is the latter. The work to part is the interface's, and a margin of under about 0.1 J/m² doesn't settle which would break first.", "notes_on_the_results": {"warnings": ["The first layer's atoms have moved sideways against one another by 1.1 Å in rms, so that layer has turned or rearranged under the rest of the film, and the results are for that structure. In PET-MAD this placing takes 1.79 J/m² to part, against a median of 1.77 for all 16.", "Relaxed from where they part, the two sides would give 2.15 J/m². The work to part is less, since a side lies lower when it's relaxed as it was first made."]}, "run_times": ["search of a film's placings with PET-MAD (104 atoms): 115 s on 16 vCPUs (AMD EPYC).", "r²SCAN+rVV10 relaxation of a slab, 5 runs (44 to 104 atoms): 19 to 313 s each on 16 vCPUs (AMD EPYC, Intel Xeon)."]}